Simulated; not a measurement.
{"formula": "Tl4VF7", "space_group": "C2/m", "property": "relaxed structure and formation energy", "method": {"name": "r²SCAN+U (U = 1 eV on V)", "program": "our DFT code", "known_error": "On oxides and halides with a U in our tests, it missed measured formation enthalpies by 0.03 eV per atom and volumes by 1% on average. Its competing phases and elements may have used any of our builds. Put on one zero, their energies agreed within 0.13 meV per atom in nine of ten, but about one magnetic run in fifty ended in another state."}, "notes": ["A learned potential took the relaxation's first steps, and DFT finished it. No distortion of lower symmetry was looked for, except any that an order of spins or orbitals brings, so the crystal may be unstable against one.", "The values with spin–orbit coupling rest on a further run, with no atom moved and the spins started along c. All the others leave it out. In our tests on six compounds, our DFT code and VASP differed by 0.01 eV per atom on average in the coupling's effect on the formation energy.", "The hull is built from a list of measured and predicted phases of these elements, in the same method. Most of those were relaxed by a learned potential and then loosely by DFT, which in a few left the potential's cell as it was.", "The energies of the metals with a U, and of O₂, F₂ and Cl₂, each have a shift that is fitted to measured formation enthalpies.", "In our tests on fluorides of Cr and Co, the method favoured the metal's higher valence by about 0.2 eV per metal atom, which bears on the energy above the hull.", "A label such as Tl1 counts that element's sites, in the structure's order.", "The formation energy is relative to hcp Tl, V's fitted energy and F₂'s fitted energy.", "Our list of phases has no other structure of this formula, so none was compared.", "Its gap is called direct or indirect in the zone of the magnetic cell, which is twice as large as the crystal's primitive cell and folds its bands.", "In our tests on five chlorides and bromides, the gap in r²SCAN with a U was up to 1.5 eV too narrow. We have tested no fluoride, whose gap may be several eV too narrow.", "r²SCAN+U can choose the wrong magnetic order, or give one to a crystal that really has none."], "caution": "Some of these results are doubtful; see the notes after them.", "values": {"formation_energy_eV_per_atom": -2.357, "energy_above_hull_meV_per_atom": 17, "band_gap_eV": 1.89, "gap_is_direct": true, "least_direct_gap_eV": 1.89, "density_g_per_cm3": 7.14, "volume_Å3_per_atom": 19.41, "magnetic_order": "antiferromagnetic", "kind_of_order_is_decided_in_this_method": true, "net_moment_μB_per_formula_unit": 0.0, "formation_energy_with_spin_orbit_eV_per_atom": -2.296, "band_gap_with_spin_orbit_eV": 1.87, "dimensions_of_bonding": 3, "is_polar": false, "nearest_neighbours_Å": {"V–F": 1.91, "Tl–F": 2.46}, "neighbours": {"Tl1": "5 F (1 at 2.46, 2 at 2.59 and 2 at 2.95 Å)", "Tl2": "5 F (1 at 2.55, 2 at 2.79 and 2 at 2.92 Å) [3 more F at 3.12 to 3.19 Å]", "V": "6 F (2 at 1.91, 2 at 1.93 and 2 at 2.00 Å) [VF₆ octahedron]", "F1": "2 V at 2.00 Å (180° apart)", "F2": "1 V at 1.91 Å and 2 Tl at 2.92 Å", "F3": "1 V at 1.93 Å and 4 Tl (2 at 2.79 and 2 at 2.95 Å)", "F4": "4 Tl (1 at 2.46, 1 at 2.55 and 2 at 2.59 Å)"}, "shortest_distances_of_other_pairs_Å": {"Tl–Tl": 3.36, "Tl–V": 3.71, "V–V": 3.99}, "lowest_mixture_of_other_formulas": [{"formula": "Tl3VF6", "space_group": "P2_1/c", "share_of_atoms": 0.833, "formation_energy_eV_per_atom": -2.471, "structure_is_from": "Alexandria"}, {"formula": "TlF", "space_group": "Pbcm", "share_of_atoms": 0.167, "formation_energy_eV_per_atom": -1.893, "structure_is_from": "the Materials Project"}], "energy_above_that_mixture_meV_per_atom": 17}, "structure": {"cell": {"a": 18.573, "b": 3.994, "c": 6.384, "beta": 100.45}, "sites": [["Tl", "4i", 0.3074, 0, 0.8122], ["Tl", "4i", 0.4123, 0, 0.3738], ["V", "2a", 0, 0, 0], ["F", "2b", 0, 0.5, 0], ["F", "4i", 0.0388, 0, 0.2979], ["F", "4i", 0.0977, 0, 0.9343], ["F", "4i", 0.2803, 0, 0.175]], "relaxed_in": "r²SCAN+U (U = 1 eV on V)", "before_relaxation": {"source": "a calculated one from the Alexandria database", "space_group": "C2/m", "cell": {"a": 19.512, "b": 4.097, "c": 6.53, "beta": 105.76}, "sites": [["Tl", "4i", 0.3093, 0, 0.8383], ["Tl", "4i", 0.4088, 0, 0.4135], ["V", "2a", 0, 0, 0], ["F", "2b", 0, 0.5, 0], ["F", "4i", 0.0687, 0, 0.2816], ["F", "4i", 0.0802, 0, 0.8708], ["F", "4i", 0.2788, 0, 0.2018]]}}, "notes_on_the_results": {"notes": ["The crystal's relaxation moved far from the starting structure.", "Through its 5 F, Tl1 shares a face with 1 Tl, edges with 4 Tl, and corners with 4 Tl (Tl–F–Tl 123 to 146°) and 2 V. Through its 5 F, Tl2 shares a face with 1 Tl, edges with 2 Tl, and corners with 4 Tl (Tl–F–Tl 123 to 146°) and 4 V. Through its 6 F, V shares corners with 12 Tl and 2 V (V–F–V 180°).", "Occupations of the d shells' natural orbitals, out of 1 for each spin, with U = 1 eV on V: V, majority 0.99 × 2, 0.24, 0.16, 0.12 and minority 0.20, 0.15, 0.10, 0.07 × 2.", "The electrons with a U may settle in several states, and this is the lowest that a search found in this cell."]}, "run_times": {"relaxation_and_ground_state": ["The learned potential PET-OMat, first guess at the structure, which DFT may not use (12 atoms): 8 s on 4 vCPUs (Intel Xeon).", "Our DFT code, r²SCAN+U single point, 12 runs: from 3 s (12 atoms, 30 k-points, light settings) to 22 s (12 atoms, 36 k-points, spin-polarised) on 4 vCPUs (AMD EPYC), summing to 1.7 min.", "Our DFT code, r²SCAN+U single point, 9 runs (spin-polarised, light settings): from 7 s (24 atoms, 18 k-points) to 15 s (24 atoms, 50 k-points) on 16 vCPUs (AMD EPYC), summing to 94 s.", "Our DFT code, r²SCAN+U search for the lowest filling of the orbitals, 2 runs (spin-polarised, light settings): 21 s (24 atoms, 8 k-points) and 32 s (12 atoms, 15 k-points) on 4 vCPUs (AMD EPYC).", "Our DFT code, r²SCAN+U relaxation, 5 runs (spin-polarised): from 6 s (12 atoms, 36 k-points, 2 steps) to 43 s (24 atoms, 100 k-points, 4 steps) on 16 vCPUs (AMD EPYC), summing to 1.8 min.", "Our DFT code, r²SCAN+U single point with band energies, 3 runs (24 atoms, spin-polarised): from 12 s (18 k-points, bands at 12 k-points) to 53 s (100 k-points, bands at 91 k-points) on 16 vCPUs (AMD EPYC), summing to 95 s.", "Our DFT code, r²SCAN+U+SOC single point with band energies (24 atoms, 18 k-points, bands at 12 k-points): 39 s on 16 vCPUs (AMD EPYC).", "Together these used 1.7 vCPU-hours."]}}